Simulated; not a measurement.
{"formula": "MnGa4", "space_group": "Im-3m", "property": "relaxed structure and ground state", "method": {"name": "r²SCAN", "program": "VASP 6.6.1", "in_general": "The crystal is relaxed with density functional theory in VASP, a plane-wave PAW code, using r²SCAN, a meta-GGA functional, with spin. DFT starts from a learned potential's guess (PET-MAD or PET-OMat) where that lies near the starting structure, and from the starting structure too where the guess goes far. A few collinear magnetic orders are tried wherever a moment survives, and the relaxation keeps the starting symmetry unless such an order lowers it. All this is at 0 K, for perfectly ordered crystals, without zero-point energy, spin–orbit coupling, a Hubbard U or long-range dispersion forces. VASP gives the energies, forces and stresses, and our own optimiser moves the atoms and the cell, with the stress corrected for the finite cutoff.", "caveats": ["In our tests r²SCAN made most magnetic metals' net moments too large, a few by over half. A weak moment can be several times too large, and even a large one may not be real."]}, "notes": ["In our tests r²SCAN made most magnetic metals' net moments too large, a few by over half. A weak moment can be several times too large, and even a large one may not be real."], "structure": {"cell": {"a": 5.576}, "sites": [["Mn", "2a", 0, 0, 0], ["Ga", "8c", 0.25, 0.25, 0.25]], "relaxed_in": "r²SCAN", "starting_structure": "a calculated one from the Materials Project", "before_relaxation": {"space_group": "Im-3m", "cell": {"a": 5.544}, "sites": [["Mn", "2a", 0, 0, 0], ["Ga", "8c", 0.25, 0.25, 0.25]]}}, "values": {"volume_Å3_per_atom": 17.34, "density_g_per_cm3": 6.39, "formation_energy_eV_per_atom": -0.139, "cohesive_energy_eV_per_atom": 3.06, "band_gap_eV": 0.0, "magnetic_order": "antiferromagnetic", "net_spin_moment_μB_per_formula_unit": 0.0, "largest_atomic_spin_moment_μB": 1.9}, "notes_on_the_results": {"notes": ["Relaxed MnGa₄: space group Im-3m, 5 atoms in the primitive cell, 17.34 Å³ per atom, 6.39 g/cm³", "Neighbours: Mn has 8 Ga at 2.41 Å [cube]. Ga has 2 Mn at 2.41 Å (180° apart) and 6 Ga at 2.79 Å.", "Formation energy: −0.139 eV per atom, from antiferromagnetic δ-Mn (space group Im-3m, lower in r²SCAN than its usual form) and α-Ga (space group Cmce).", "Magnetism: antiferromagnetic, with no net moment. Spins are opposed in all of the Mn–Mn pairs at 4.83 Å and in none at 5.58 Å. The spins form alternating (100) layers, 2.8 Å apart. The moments within atomic spheres, whose radii are about 0.4 of each atom's shortest bond and so grow with it, are Mn ±1.90 μB.", "This is the lowest state found from nine collinear starts. On the structure relaxed from parallel spins, rougher runs with fewer k-points give the states these energies in meV per Mn, by the share of Mn–Mn pairs that are opposed: this order (all at 4.80 Å and none at 5.55 Å), −141; half at 4.80 Å and 2/3 at 5.55 Å, −2.5; parallel (1.1 μB on Mn), 0; half at 4.80 Å and all at 5.55 Å (1.4 μB on Mn), +96. With each relaxed and with the full k-points, this state lies 148 meV per Mn below parallel spins. The list leaves out the state without moments, which lies at +143.", "Band gap (r²SCAN): none, so it is a metal. The density of states at the Fermi level, averaged over about 0.1 eV, is 0.22 per eV per atom."]}, "run_times": {"this_calculation": ["VASP, r²SCAN single point, 15 runs: from 67 s (5 atoms, 4×4×4 k-mesh, spin-polarised, light settings) to 38 min (20 atoms, 4×4×4 k-mesh, spin-polarised, light settings) on 4 vCPUs (AMD EPYC), summing to 2.4 h.", "The learned potential PET-OMat, finite-difference Hessian to precondition DFT's relaxation, 4 runs: from 10 s to 12 s (both of those: 5 atoms) on 4 vCPUs (Intel Xeon), summing to 46 s.", "VASP, r²SCAN relaxation, 2 runs (5 atoms, 6×6×6 k-mesh, spin-polarised, 2 steps): 4.1 to 4.8 min each on 4 vCPUs (AMD EPYC).", "VASP, r²SCAN relaxation, 2 runs (10 atoms, 108 k-points, spin-polarised): 4.6 min (2 steps) and 82 min (13 steps) on 16 vCPUs.", "VASP, r²SCAN single point with band energies (10 atoms, 256 k-points, bands at 48 k-points, spin-polarised): 5.5 min on 16 vCPUs (Intel Xeon).", "Together these used 35 vCPU-hours."]}}